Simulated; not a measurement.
{"formula": "Rb2As2P", "space_group": "Fmmm", "property": "spin–orbit splittings at the band edges", "method": {"name": "r²SCAN with spin–orbit coupling", "program": "dft", "known_error": "In our tests on 11 semiconductors with no atom heavier than tellurium, r²SCAN's split-off energies were typically 5% under the measured ones (in Carrier and Wei, arXiv:cond-mat/0403409), while its gaps are usually too narrow, and its spin splittings have had only one test against measurement (Sakano et al., arXiv:1205.3005)."}, "notes": ["The bands, and so the gap, were made self-consistent with spin–orbit coupling, with no atom moved.", "The crystal has an inversion, which with time reversal keeps every level twofold, so no band's spins are split.", "Coordinates of k are in the reciprocal axes of the conventional cell."], "caution": "The crystal's structure or ground state is in some doubt; see the notes after the results.", "values": {"r²SCAN_gap_without_the_coupling_eV": 0.72, "r²SCAN_gap_with_the_coupling_eV": 0.72, "valence_top_at": "zone-boundary point k = (0, 1, 0)", "conduction_bottom_at": "near k = (0.09, 0.99, 0)", "valence_spin_splitting_meV": 0, "valence_spin_splitting_coefficient_α_eV_Å": 0, "conduction_spin_splitting_meV": 0, "conduction_spin_splitting_coefficient_α_eV_Å": 0}, "structure": {"cell": {"a": 8.911, "b": 9.972, "c": 15.076}, "sites": [["Rb", "8f", 0.25, 0.25, 0.25], ["Rb", "8h", 0, 0.2339, 0], ["As", "16n", 0.2222, 0, 0.4206], ["P", "8i", 0, 0, 0.346]], "relaxed_in": "r²SCAN+rVV10", "starting_structure": "a calculated one from the Open Quantum Materials Database"}, "ground_state": {"method": "r²SCAN+rVV10", "program": "dft", "energy_above_hull_meV_per_atom": 19, "magnetic_order": "none"}, "notes_on_the_results": {"notes": ["Without the coupling, neither edge is a threefold level that lies clear of the other bands, so no split-off energy is given.", "The remaining notes are on the crystal's structure and ground state.", "At its size, the gap in r²SCAN+rVV10 is typically 20 to 40% too narrow, by our tests, and can be under half the real one."]}, "run_times": {"this_property": ["r²SCAN single point, 2 runs (10 atoms): 4 s (32 k-points) and 8 s (128 k-points) on 4 vCPUs (AMD EPYC).", "r²SCAN single point with band energies (10 atoms, 75 k-points, bands at 71 k-points): 5 s on 16 vCPUs (AMD EPYC).", "r²SCAN single point with band energies (10 atoms, 75 k-points, bands at 5 k-points): 5 s on 4 vCPUs (AMD EPYC).", "r²SCAN+SOC single point with band energies (10 atoms, 45 k-points, with a search for the band edges over many further k-points): 25 s on 16 vCPUs (Intel Xeon).", "Together these used 9.1 vCPU-minutes."]}}